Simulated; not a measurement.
{"formula": "TiCoNiSn", "space_group": "F-43m", "property": "plasma frequency and Fermi velocity", "method": {"name": "r²SCAN", "program": "The DFT code and BoltzTraP2 26.3.1", "known_error": "In our tests on 28 metals, its plasma frequencies missed the measured ones by 13% in the median and were mostly too high, most of all in the magnets Fe and FeSn, at 1.7 and 2.6 times the measured."}, "notes": ["BoltzTraP2 interpolated the bands from 1248 irreducible k-points. The sums over the Fermi surface are at 300 K, without spin–orbit coupling, averaged over magnetic domains. The plasma frequency is Drude's, unscreened. All electrons are taken to have one mean free path λ, which isn't calculated. Correlations that make electrons heavier are left out.", "These are the figures of the magnetic order that is given, and can change much with that order.", "The remaining notes are on the crystal's structure and ground state.", "r²SCAN puts the magnetic metals Cr, Fe and Co too low in energy beside many of their compounds, so one that has been made can seem unstable, most of all where that element is among its competing phases.", "r²SCAN can give a metal moments that are too large, or that the real one lacks, and can choose the wrong order."], "caution": "The crystal's structure or ground state is in some doubt; see the notes after the results.", "values": {"plasma_frequency_eV": 1.66, "rms_fermi_velocity_1e5_m_per_s": 1.77, "resistivity_times_mean_free_path_1e-16_ohm_m2": 36.9}, "structure": {"cell": {"a": 6.081}, "sites": [["Ti", "4a", 0, 0, 0], ["Co", "4c", 0.25, 0.25, 0.25], ["Ni", "4d", 0.75, 0.75, 0.75], ["Sn", "4b", 0.5, 0.5, 0.5]], "relaxed_in": "r²SCAN", "starting_structure": "a calculated one from the Materials Project"}, "ground_state": {"method": "r²SCAN", "program": "dft", "energy_above_hull_meV_per_atom": 82, "magnetic_order": "antiferromagnetic"}, "notes_on_the_results": {"notes": ["On their own k-mesh, these sums have 0.48 states per eV and atom at the Fermi level.", "The remaining notes are on the crystal's structure and ground state.", "In its magnetic order, a distortion shifts atoms by up to 0.02 Å, which is averaged out in the structure that is given."]}, "run_times": {"this_property": ["r²SCAN single point with band energies, 8 runs (8 atoms, 864 k-points, spin-polarised): from 21 s (bands at 98 k-points) to 46 s (bands at 320 k-points) on 16 vCPUs (AMD EPYC), summing to 4.5 min.", "BoltzTraP2, band interpolation and Boltzmann transport, 4 runs (8 atoms, 6 bands): from 6 s (98 irreducible k-points) to 16 s (1,248 irreducible k-points) on 4 vCPUs (AMD EPYC), summing to 37 s.", "Together these used 74 vCPU-minutes."]}}